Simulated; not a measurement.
{"formula": "ZnInGaO4", "crystal": "ordered InGaZnO4", "space_group": "R3m", "property": "how much a point defect lowers the lattice thermal conductivity", "of": {"defect": "Gd on In's site", "site": "3a (0, 0, 0.2153)", "charge": 0, "unpaired_electrons": 0, "guest's_distance_from_that_site_in_r²SCAN_Å": 0.17, "masses_amu": {"Gd": 157.2, "In": 114.8}, "1e20_per_cm3_as_percent_of_the_atoms": 0.12}, "series": ["Defects on In's site in ordered InGaZnO4, at a charge of 0, as scatterers of heat", "Gd on In's site in ordered InGaZnO4, at each charge, as a scatterer of heat", "Gd on In's site in different crystals, at a charge of 0, as a scatterer of heat"], "method": {"programs": "VASP 6.6.1 for the forces, phono3py 4.13 for three-phonon scattering and the Boltzmann equation, FourPhonon 1.3 for four-phonon scattering, and our own scripts for the sum over the three lowest branches, isotope scattering (by Tamura's formula), relaxations, force constants and T-matrix", "steps": ["The defect's spin and starting structure were taken from a separate search of ours in VASP, among several structures.", "It was relaxed in r²SCAN in supercells of 63 and 175 sites, and from r²SCAN's structure in HSE06 and in PBEsol in 63, each at that method's own lattice constants. Its distances and stretching constants are given for the large supercell in r²SCAN, and for the small one in the other two.", "In each of those, force constants were calculated for the guest and its first neighbours, and for any far-moved or spin-bearing atoms and their neighbours, by moves of ±0.02 Å, with symmetry used for equivalent atoms. In r²SCAN's small supercell that was done for the nearest 14 atoms, out to about the second neighbours, and every method takes the outer ones' part from there. HSE06 and PBEsol take the change from the small supercell to the large one from r²SCAN. Further out, to about 9 Å, the change in the force constants comes from the defect's strain and the pure crystal's third-order constants.", "Each phonon's rate of scattering is the T-matrix's, which holds to all orders for one defect in an endless crystal (after Mingo and others, 2010). It's averaged over the defect's orientations, multiplied by the concentration, and added to the phonon's other rates. A rate that is given for a frequency is a weighted mean over the phonons within about 12% of it, each scaled to it as the fourth power (or within about 20% and as the square, for the pure crystal's). So near a sharp resonance it can be far from the rate at that very frequency. Mass and bonds interfere, so their separate parts don't add up to the whole. A resonance here is a frequency at which one scattering channel's phase shift rises through an odd multiple of π/2, where that channel scatters as strongly as it can. It may be sharp or very broad, and is counted only if the shift goes on by at least 0.1π before it falls back. The shifts are found with the crystal's spectrum smoothed over about 0.2% of its highest frequency, so a resonance that needs a sharper feature of that spectrum, such as a flat band's edge, isn't counted. In 200 tests on coarser grids of frequencies and wavevectors, 96% gave the same result within 3%. In the others the lowest resonance moved by up to 60%, or was found on only one grid.", "The pure crystal was relaxed in each method, at 0 K and with no thermal expansion. HSE06's was relaxed in r²SCAN with the hybrid's change in the forces and stress added, as found in a supercell of 63 atoms.", "Its harmonic force constants come from moving each atom by ±0.02 Å, in r²SCAN in a supercell of 224 atoms. HSE06's and PBEsol's are those, plus the method's own difference from r²SCAN in 63 atoms. Each supercell has one k-point, away from Γ, and a cutoff of 420 eV. The dipoles' long-range part has VASP's Born charges in PBEsol, and the electronic permittivity in r²SCAN from our DFT code. It's multiplied by 1.07 in HSE06 and 0.89 in PBEsol, as fitted to their distant force constants.", "Its third- and fourth-order constants were fitted to the forces in small, randomly shaken supercells, in r²SCAN and in PBEsol. HSE06 has no fit of its own. It takes r²SCAN's, with the third order multiplied by 0.97, the ratio of the two methods' cubic forces in one shaken supercell.", "The conductivity is the lattice's alone, with three-phonon, four-phonon and natural isotope scattering, and is a mean over directions unless one is named. Relaxation times were summed over a mesh of 4,761 wavevectors, except in the three lowest branches, which our own script summed over 6,000 distinct ones that crowd towards Γ. There the three- and four-phonon rates are interpolated, with the three-phonon ones near Γ calculated on meshes two and four times as fine. For longer waves than were calculated, both are taken to fall as the square of the frequency. What the full solution of the Boltzmann equation adds to the relaxation times' result was taken from a mesh of 729 wavevectors, and the tunnelling between branches was added."], "known_error": "This method missed our pass mark against measurements at 300 K. For 11 impurities that give few free carriers, r²SCAN's added thermal resistivity is typically off by a factor of 1.6, either way, where the mark was 1.5. The worst three are off by 2.5 to 3, and the conductivity itself typically by 22%. Of 21 pairs of their samples that differ clearly, 15 are in the right order. A twelfth impurity gave no result. No oxide is in that check. The change in the force constants is cut off beyond the nearest atoms, in every method alike. Against r²SCAN's own forces for a frozen sound wave, on ten dopants, that put the bonds' part of the scattering off by about 10% in the middle of the acoustic band, and by a typical factor of 1.5 (2.7 at worst) at the lowest frequencies tested, either way. Against published calculations of 12 defects, r²SCAN's added resistivity is within 40% for nine. For three shallow dopants it's about two to four times smaller than theirs, which we haven't explained."}, "results": {"r²SCAN": {"mean_conductivity_at_300_K_W_per_m_K": {"pure": 24.6, "1e17 per cm³": 24.6, "1e18 per cm³": 24.6, "1e19 per cm³": 24.3, "1e20 per cm³": 22.5, "1e21 per cm³": 16.5}, "defects_per_cm3_that_lower_it_by": {"a tenth": 1.2e+20, "half": "over 1e21"}, "with_1e20_defects_per_cm3": {"fall_at_300_K_percent": 8.8, "added_thermal_resistivity_at_300_K_m_K_per_kW": 3.9, "conductivity_at_300_K_with_part_of_the_scattering_W_per_m_K": {"the change of mass alone": 23.9, "the change of the bonds alone": 23.8}, "other_conductivities_W_per_m_K": {"across c, at 300 K": {"pure": 27.8, "with_defects": 25.1}, "along c, at 300 K": {"pure": 18.2, "with_defects": 17.2}, "at 200 K": {"pure": 43.5, "with_defects": 37.7}, "at 400 K": {"pure": 17.2, "with_defects": 16.1}, "at 600 K": {"pure": 10.6, "with_defects": 10.2}, "with boundaries that limit free paths to 20 nm, at 300 K": {"pure": 5.76, "with_defects": 5.38}, "with boundaries that limit free paths to 100 nm, at 300 K": {"pure": 10.4, "with_defects": 9.33}, "with boundaries that limit free paths to 1000 nm, at 300 K": {"pure": 17.0, "with_defects": 15.1}}, "below_which_half_of_the_heat_is_carried_by_relaxation_times_at_300_K": {"frequency_THz": {"pure": 1.7}, "free_path_nm": {"pure": 180}}, "mean_scattering_rates_of_phonons_at_300_K_per_ns": {"0.5 THz": {"by_the_defects": 0.0045, "by_their_mass_alone": 0.0022, "by_their_bonds_alone": 0.0022, "in_the_pure_crystal": 1.8}, "1 THz": {"by_the_defects": 0.08, "by_their_mass_alone": 0.038, "by_their_bonds_alone": 0.035, "in_the_pure_crystal": 8.0}, "1.5 THz": {"by_the_defects": 0.59, "by_their_mass_alone": 0.24, "by_their_bonds_alone": 0.18, "in_the_pure_crystal": 21}, "2 THz": {"by_the_defects": 25, "by_their_mass_alone": 1.1, "by_their_bonds_alone": 0.9, "in_the_pure_crystal": 37}, "3 THz": {"by_the_defects": 24, "by_their_mass_alone": 9.0, "by_their_bonds_alone": 17, "in_the_pure_crystal": 130}, "4 THz": {"by_the_defects": 39, "by_their_mass_alone": 15, "by_their_bonds_alone": 20, "in_the_pure_crystal": 170}}}, "lowest_resonance": {"frequency_THz": 2.1}, "the_guest's_neighbours": [{"to": "3 O", "distance_Å": 2.28, "stretching_constant_eV_per_Å2": 4.8}, {"to": "3 O", "distance_Å": 2.32, "stretching_constant_eV_per_Å2": 3.2}], "In's_neighbours_in_the_pure_crystal": [{"to": "6 O", "distance_Å": 2.19, "stretching_constant_eV_per_Å2": 4.3}], "principal_stiffnesses_against_moving_that_atom_alone_eV_per_Å2": {"Gd": [9.1, 18.1, 18.1], "In in the pure crystal": [10.3, 19.5, 19.5]}}, "HSE06": {"mean_conductivity_at_300_K_W_per_m_K": {"pure": 25.5, "1e17 per cm³": 25.5, "1e18 per cm³": 25.5, "1e19 per cm³": 25.2, "1e20 per cm³": 23.2, "1e21 per cm³": 17.1}, "defects_per_cm3_that_lower_it_by": {"a tenth": 1.1e+20, "half": "over 1e21"}, "with_1e20_defects_per_cm3": {"fall_at_300_K_percent": 9.1, "added_thermal_resistivity_at_300_K_m_K_per_kW": 3.9, "conductivity_at_300_K_with_part_of_the_scattering_W_per_m_K": {"the change of mass alone": 24.7, "the change of the bonds alone": 24.6}, "other_conductivities_W_per_m_K": {"across c, at 300 K": {"pure": 28.7, "with_defects": 25.8}, "along c, at 300 K": {"pure": 19.1, "with_defects": 17.9}, "at 200 K": {"pure": 44.8, "with_defects": 38.7}, "at 400 K": {"pure": 17.8, "with_defects": 16.5}, "at 600 K": {"pure": 11.0, "with_defects": 10.5}, "with boundaries that limit free paths to 20 nm, at 300 K": {"pure": 5.88, "with_defects": 5.49}, "with boundaries that limit free paths to 100 nm, at 300 K": {"pure": 10.7, "with_defects": 9.55}, "with boundaries that limit free paths to 1000 nm, at 300 K": {"pure": 17.4, "with_defects": 15.4}}, "below_which_half_of_the_heat_is_carried_by_relaxation_times_at_300_K": {"frequency_THz": {"pure": 1.7}, "free_path_nm": {"pure": 180}}, "mean_scattering_rates_of_phonons_at_300_K_per_ns": {"0.5 THz": {"by_the_defects": 0.0042, "by_their_mass_alone": 0.0021, "by_their_bonds_alone": 0.002, "in_the_pure_crystal": 1.7}, "1 THz": {"by_the_defects": 0.073, "by_their_mass_alone": 0.036, "by_their_bonds_alone": 0.03, "in_the_pure_crystal": 8.2}, "1.5 THz": {"by_the_defects": 0.55, "by_their_mass_alone": 0.23, "by_their_bonds_alone": 0.15, "in_the_pure_crystal": 20}, "2 THz": {"by_the_defects": 29, "by_their_mass_alone": 1.0, "by_their_bonds_alone": 0.8, "in_the_pure_crystal": 35}, "3 THz": {"by_the_defects": 23, "by_their_mass_alone": 11, "by_their_bonds_alone": 18, "in_the_pure_crystal": 120}, "4 THz": {"by_the_defects": 40, "by_their_mass_alone": 15, "by_their_bonds_alone": 18, "in_the_pure_crystal": 170}}}, "lowest_resonance": {"frequency_THz": 2.1}, "the_guest's_neighbours": [{"to": "3 O", "distance_Å": 2.26, "stretching_constant_eV_per_Å2": 4.8}, {"to": "3 O", "distance_Å": 2.31, "stretching_constant_eV_per_Å2": 3.0}], "In's_neighbours_in_the_pure_crystal": [{"to": "6 O", "distance_Å": 2.19, "stretching_constant_eV_per_Å2": 4.1}], "principal_stiffnesses_against_moving_that_atom_alone_eV_per_Å2": {"Gd": [8.9, 18.2, 18.2], "In in the pure crystal": [10.3, 19.5, 19.5]}}, "PBEsol": {"mean_conductivity_at_300_K_W_per_m_K": {"pure": 23.3, "1e17 per cm³": 23.3, "1e18 per cm³": 23.3, "1e19 per cm³": 23.1, "1e20 per cm³": 21.3, "1e21 per cm³": 15.7}, "defects_per_cm3_that_lower_it_by": {"a tenth": 1.2e+20, "half": "over 1e21"}, "with_1e20_defects_per_cm3": {"fall_at_300_K_percent": 8.6, "added_thermal_resistivity_at_300_K_m_K_per_kW": 4.0, "conductivity_at_300_K_with_part_of_the_scattering_W_per_m_K": {"the change of mass alone": 22.6, "the change of the bonds alone": 22.5}, "other_conductivities_W_per_m_K": {"across c, at 300 K": {"pure": 26.2, "with_defects": 23.7}, "along c, at 300 K": {"pure": 17.5, "with_defects": 16.6}, "at 200 K": {"pure": 41.0, "with_defects": 35.7}, "at 400 K": {"pure": 16.3, "with_defects": 15.3}, "at 600 K": {"pure": 10.2, "with_defects": 9.76}, "with boundaries that limit free paths to 20 nm, at 300 K": {"pure": 5.48, "with_defects": 5.1}, "with boundaries that limit free paths to 100 nm, at 300 K": {"pure": 9.81, "with_defects": 8.81}, "with boundaries that limit free paths to 1000 nm, at 300 K": {"pure": 16.0, "with_defects": 14.3}}, "below_which_half_of_the_heat_is_carried_by_relaxation_times_at_300_K": {"frequency_THz": {"pure": 1.6}, "free_path_nm": {"pure": 190}}, "mean_scattering_rates_of_phonons_at_300_K_per_ns": {"0.5 THz": {"by_the_defects": 0.0053, "by_their_mass_alone": 0.0024, "by_their_bonds_alone": 0.0028, "in_the_pure_crystal": 1.9}, "1 THz": {"by_the_defects": 0.093, "by_their_mass_alone": 0.042, "by_their_bonds_alone": 0.043, "in_the_pure_crystal": 8.4}, "1.5 THz": {"by_the_defects": 0.65, "by_their_mass_alone": 0.26, "by_their_bonds_alone": 0.23, "in_the_pure_crystal": 22}, "2 THz": {"by_the_defects": 16, "by_their_mass_alone": 1.7, "by_their_bonds_alone": 0.95, "in_the_pure_crystal": 40}, "3 THz": {"by_the_defects": 26, "by_their_mass_alone": 6.9, "by_their_bonds_alone": 13, "in_the_pure_crystal": 120}, "4 THz": {"by_the_defects": 33, "by_their_mass_alone": 12, "by_their_bonds_alone": 21, "in_the_pure_crystal": 190}}}, "lowest_resonance": {"frequency_THz": 2.2}, "the_guest's_neighbours": [{"to": "3 O", "distance_Å": 2.26, "stretching_constant_eV_per_Å2": 5.0}, {"to": "3 O", "distance_Å": 2.31, "stretching_constant_eV_per_Å2": 3.2}], "In's_neighbours_in_the_pure_crystal": [{"to": "6 O", "distance_Å": 2.19, "stretching_constant_eV_per_Å2": 4.1}], "principal_stiffnesses_against_moving_that_atom_alone_eV_per_Å2": {"Gd": [9.1, 17.4, 17.4], "In in the pure crystal": [9.7, 18.4, 18.4]}}}, "agreement": "At 300 K, 1e20 of these defects per cm³ lower the mean conductivity by 8.8% in r²SCAN, 9.1% in HSE06 and 8.6% in PBEsol. So the methods agree closely on the added resistivity, whose largest value is 1.03 times the smallest. Beside that of the In that it replaces, the guest's mean stiffness is 8% lower in r²SCAN, 8% lower in HSE06 and 6% lower in PBEsol. In every method the changes of mass and of the bonds scatter about equally. The lowest resonance is at 2.1 THz in r²SCAN, 2.1 THz in HSE06 and 2.2 THz in PBEsol.", "structure": {"host": {"cell_in_Å": {"r²SCAN": {"a": 3.317, "c": 25.809}, "HSE06": {"a": 3.313, "c": 25.837}, "PBEsol": {"a": 3.317, "c": 25.791}}, "sites_in_r²SCAN": [["Zn", "3a", 0.0, 0.0, -0.0004], ["In", "3a", 0.0, 0.0, 0.2153], ["Ga", "3a", 0.0, 0.0, 0.4313], ["O", "3a", 0.0, 0.0, 0.0973], ["O", "3a", 0.0, 0.0, 0.3548], ["O", "3a", 0.0, 0.0, 0.507], ["O", "3a", 0.0, 0.0, 0.9232]], "starting_structure": "a calculated one from the Materials Project"}, "the_guest's_place_in_r²SCAN_as_fractions_of_the_cell": [0.0, 0.0, 0.209], "nearby_atoms_in_r²SCAN_in_Å_from_the_guest_with_x_along_a_and_y_in_the_plane_of_a_and_b": [["Gd", 0.0, 0.0, 0.0], ["O", -1.8, -1.04, -0.93], ["O", 0.0, 2.08, -0.93], ["O", 1.8, -1.04, -0.93], ["O", -1.71, 0.99, 1.22], ["O", 0.0, -1.97, 1.22], ["O", 1.71, 0.99, 1.22], ["O", 0.0, 0.0, -2.65], ["In", 1.68, -2.91, 0.19], ["In", 1.68, 2.91, 0.19], ["In", -1.68, 2.91, 0.19], ["In", 3.36, 0.0, 0.19], ["In", -3.36, 0.0, 0.19], ["In", -1.68, -2.91, 0.19], ["Ga", -1.69, -0.97, -2.86], ["Ga", 0.0, 1.95, -2.86], ["Ga", 1.69, -0.97, -2.86]]}, "notes": {"on all the methods": ["These values are for this defect alone, spread at random, with no clusters or precipitates. The higher concentrations may be far more than the crystal can dissolve.", "The 4f electrons of Gd are held in the core, as many as Gd³⁺ has.", "In r²SCAN the defect has less symmetry in the small supercell than in the large one. So where HSE06 and PBEsol split neighbours or stiffnesses that are alike in r²SCAN, that's probably their small supercell's doing.", "Spin–orbit coupling is left out.", "In r²SCAN, the added resistivity at 1e20 per cm³ changes by 0.15% without the finest mesh of wavevectors, by relaxation times, and by 0.69% if the second neighbours' own force constants come from the strain alone.", "The real material's atoms are disordered, which scatters phonons strongly. This ordered model conducts much better, so a defect lowers its conductivity by a larger share.", "The pure crystal's own force constants and scattering rates were calculated once beforehand, in 1,491 core-hours, which the runs below leave out."]}, "run_times": ["r²SCAN relaxation in VASP (63 atoms): 671 s on 16 vCPUs (AMD EPYC).", "r²SCAN force constants in VASP, 2 runs (63 atoms): 2,293 to 3,757 s each on 16 vCPUs (Intel Xeon).", "the change in the force constants, and the supercell's stability, 4 runs: 1 to 2 s each on 4 vCPUs (AMD EPYC, Intel Xeon).", "r²SCAN relaxation in VASP (175 atoms): 2,530 s on 32 vCPUs (AMD EPYC).", "r²SCAN force constants in VASP, 3 runs (175 atoms): 1,867 to 5,010 s each on 32 vCPUs (AMD EPYC, Intel Xeon).", "the T-matrix, and the Boltzmann equation in phono3py, 3 runs: 168 to 396 s each on 16 vCPUs (AMD EPYC, Intel Xeon).", "the scattering's phase shifts, for any resonances, 3 runs: 63 to 75 s each on 16 vCPUs (AMD EPYC, Intel Xeon).", "HSE06 relaxation in VASP (63 atoms): 1,452 s on 16 vCPUs (AMD EPYC).", "HSE06 force constants in VASP, 5 runs (63 atoms): 2,122 to 3,989 s each on 16 vCPUs (AMD EPYC, Intel Xeon).", "PBEsol relaxation in VASP (63 atoms): 313 s on 16 vCPUs (AMD EPYC).", "PBEsol force constants in VASP (63 atoms): 1,124 s on 16 vCPUs (Intel Xeon)."]}